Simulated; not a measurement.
{"formula": "TaPd3Au", "space_group": "C2/m", "property": "orbital make-up of the electronic states", "method": {"name": "r²SCAN, with Löwdin's projections of the states", "program": "our DFT code", "known_error": "In our tests on 61 crystals, our DFT code and VASP agreed within 0.05 eV on a centre and 1 point on a share nine times in ten, but another choice of orbitals often changes a share by 10 to 60% of itself, and typically moves a centre by 0.1 eV, or by 0.3 for an early metal's d and 0.7 for a metal's p."}, "notes": ["Our DFT code projects the states on free atoms' orbitals, made orthogonal by Löwdin's method, and our own script averages over energy, so counts and shares are approximate.", "A shell's centre is the mean energy of the middle 80% of its filled states, over all its element's atoms, and its marks are the means around their 10% and 90% points. Its count includes its share of the bonds, so a formally empty shell has one too.", "Energies are from the Fermi level, and states are counted down to −12 eV, or −17 for Ta 5d. A shell may have gaps between its marks, so its centre is a mean and needn't be a level. Weight in a distant band can pull a mark far out, and the centre too.", "Densities of states are of both spins, and are converged to about 5%, except beside narrow peaks and in dips. Those at the Fermi level are averaged over about 0.1 eV, so beside a steep edge they take in its tail.", "The rest of the states lies in shells that aren't named, such as most elements' outer s, or in no orbital, as between the atoms. Most metals' empty p shells aren't projected on, so their neighbours' counts and shares take in part of that weight.", "These states are calculated without spin–orbit coupling, which would split Au 5d and Ta 5d."], "values": {"filled_shells": {"Ta 5d": {"electrons_per_atom": 3.8, "centre_eV": -3.23, "lower_mark_eV": -6.1, "upper_mark_eV": -0.5}, "Pd 4d": {"electrons_per_atom": 9.2, "centre_eV": -3.3, "lower_mark_eV": -5.5, "upper_mark_eV": -1.4}, "Au 5d": {"electrons_per_atom": 9.6, "centre_eV": -4.91, "lower_mark_eV": -6.2, "upper_mark_eV": -2.4}}, "states_at_the_fermi_level_per_eV_per_atom": 0.4, "mean_states_per_eV_per_atom_in_ranges_from_the_fermi_level": {"−1.5 to 0 eV": 0.76, "−0.3 to 0 eV": 0.35, "0 to 0.3 eV": 0.45, "0 to 1.5 eV": 0.51}, "shares_at_the_fermi_level_percent": {"Ta 5d": 41, "Pd 4d": 27, "Au 5d": 5, "the rest": 27}, "states_at_the_fermi_level_per_eV_per_atom_of_its_element": {"Ta 5d": 0.82, "Pd 4d": 0.18, "Au 5d": 0.11}}, "structure": {"cell": {"a": 13.611, "b": 4.628, "c": 5.506, "beta": 112.5}, "sites": [["Ta", "4i", 0.1852, 0, 0.1723], ["Pd", "4i", 0.0013, 0, 0.7547], ["Pd", "4i", 0.1928, 0, 0.6867], ["Pd", "4i", 0.3784, 0, 0.124], ["Au", "4i", 0.3861, 0, 0.6269]], "relaxed_in": "r²SCAN", "starting_structure": "a calculated one from the Alexandria database"}, "ground_state": {"method": "r²SCAN", "program": "our DFT code", "energy_above_hull_meV_per_atom": 80, "magnetic_order": "none"}, "notes_on_the_results": {"notes": ["Within 1.5 eV of the Fermi level the density of states, per eV and atom and averaged over about 0.1 eV, is highest (1.49) at −1.40 eV. Within 1.5 eV of the Fermi level it is lowest (0.33) at −0.25 eV."]}, "run_times": {"this_property": ["Our DFT code, r²SCAN single point with density of states (10 atoms, 448 k-points, 2,925-point k-mesh for the density of states): 44 s on 16 vCPUs (AMD EPYC)."]}}